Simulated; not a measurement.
{"formula": "HAs2PO6", "space_group": "P2_1/c", "property": "relaxed structure and formation energy", "method": {"name": "r²SCAN+rVV10", "program": "dft", "known_error": "On layered crystals in our tests, it missed measured formation enthalpies by 0.08 eV per atom and volumes by 1.9% on average. Its competing phases and elements may have used any of our builds. Put on one zero, their energies agreed within 0.13 meV per atom in nine of ten, but about one magnetic run in fifty ended in another state."}, "notes": ["The hull is built from a list of measured and predicted phases of these elements, in the same method. Most of those were relaxed by a learned potential and then loosely by DFT, which in a few left the potential's cell as it was.", "A label such as As1 counts that element's sites, in the structure's order.", "The gap in r²SCAN+rVV10 is typically 20 to 30% too narrow, by our tests."], "caution": "Some of these results are doubtful; see the notes after them.", "values": {"formation_energy_eV_per_atom": -1.589, "energy_above_hull_meV_per_atom": 49, "cohesive_energy_eV_per_atom": 4.5, "band_gap_eV": 4.54, "gap_is_direct": false, "least_direct_gap_eV": 4.8, "density_g_per_cm3": 3.44, "volume_Å3_per_atom": 13.4, "magnetic_order": "none", "dimensions_of_bonding": 2, "is_polar": false, "nearest_neighbours_Å": {"H–O": 0.99, "P–O": 1.51, "As–O": 1.76}, "neighbours": {"H": "1 O at 0.99 Å, facing 1 O at 1.74 Å (O–H···O 153°)", "As1 and As2": "3 O at 1.76 to 1.93 Å [AsO₃ trigonal pyramid]", "P": "4 O at 1.51 to 1.57 Å", "O1, O4 and O6": "1 P at 1.55 to 1.57 Å and 1 As at 1.84 to 1.93 Å (P–O–As 126 to 131°)", "O2": "1 P at 1.51 Å", "O3": "1 H at 0.99 Å and 1 As at 1.79 Å", "O5": "2 As at 1.76 and 1.79 Å (125° apart)"}, "lowest_mixture_of_other_formulas": [{"formula": "AsPO4", "space_group": "Pnma", "share_of_atoms": 0.45, "formation_energy_eV_per_atom": -1.917, "structure_is_from": "the Materials Project"}, {"formula": "As2O3", "space_group": "P2_1/c", "share_of_atoms": 0.312, "formation_energy_eV_per_atom": -1.299, "structure_is_from": "the Materials Project"}, {"formula": "(H3PO4)2·H2O", "space_group": "P2_1/c", "share_of_atoms": 0.237, "formation_energy_eV_per_atom": -1.559, "structure_is_from": "the Materials Project"}], "energy_above_that_mixture_meV_per_atom": 49}, "structure": {"cell": {"a": 4.91, "b": 9.443, "c": 12.59, "beta": 113.31}, "sites": [["H", "4e", 0.1471, 0.1139, 0.263], ["As", "4e", 0.0977, 0.0576, 0.8738], ["As", "4e", 0.2323, 0.0441, 0.6486], ["P", "4e", 0.2868, 0.7549, 0.364], ["O", "4e", -0.1432, 0.1277, 0.587], ["O", "4e", -0.1255, 0.2318, 0.2642], ["O", "4e", 0.2139, 0.4711, 0.7347], ["O", "4e", 0.3022, 0.6179, 0.4338], ["O", "4e", 0.3222, 0.0927, 0.7938], ["O", "4e", 0.6159, 0.7997, 0.3965]], "relaxed_in": "r²SCAN+rVV10", "before_relaxation": {"source": "a calculated one from the Materials Project", "space_group": "P2_1/c", "cell": {"a": 4.947, "b": 11.223, "c": 11.855, "beta": 107.78}, "sites": [["H", "4e", 0.1444, 0.0357, 0.3034], ["As", "4e", 0.0908, 0.1037, 0.8431], ["As", "4e", 0.3371, 0.14, 0.6234], ["P", "4e", 0.1384, 0.6798, 0.3509], ["O", "4e", 0.0041, 0.2383, 0.5757], ["O", "4e", 0.0251, 0.177, 0.2796], ["O", "4e", 0.1664, 0.5534, 0.7972], ["O", "4e", 0.1769, 0.5533, 0.4091], ["O", "4e", 0.3838, 0.12, 0.7796], ["O", "4e", 0.455, 0.7228, 0.3745]]}}, "notes_on_the_results": {"notes": ["DFT reaches this structure both by itself and after a learned potential has taken the relaxation's first steps. No distortion of lower symmetry was looked for, except any that an order of spins or orbitals brings, so the crystal may be unstable against one.", "The crystal's relaxation moved far from the starting structure.", "Through its 3 O, As1 shares corners with 1 As (As–O–As 125°) and 1 P. Through its 3 O, As2 shares corners with 1 As (As–O–As 125°) and 2 P. Through its 4 O, P shares corners with 3 As.", "The strongest bonds, judged by their lengths, form layers, and the shortest contact between those is O–O at 2.99 Å.", "The formation energy is relative to H₂ molecules, grey As, black P (measured enthalpies usually start from red P or else from white P, which lies higher) and O₂ molecules.", "No moments survive from a start with parallel spins.", "The band gap is indirect, from Γ to the zone-boundary point k = (0.5, 0.5, −1). The least direct gap lies at a point near k = (0.17, 0, −0.06). Here k is in the reciprocal axes of the conventional cell."]}, "run_times": {"relaxation_and_ground_state": ["The learned potential PET-MAD, first guess at the structure, which DFT may not use (40 atoms): 24 s on 4 vCPUs (AMD EPYC).", "r²SCAN+rVV10 single point, 2 runs (40 atoms, 20 k-points, spin-polarised): 16 to 17 s each on 16 vCPUs (AMD EPYC).", "r²SCAN+rVV10 relaxation, 5 runs (40 atoms): from 10 s (16 k-points, 2 steps) to 55 s (20 k-points, 24 steps) on 16 vCPUs (AMD EPYC), summing to 2.4 min.", "r²SCAN+rVV10 single point with band energies, 2 runs (40 atoms, 16 k-points): 16 s (bands at 30 k-points) and 29 s (bands at 75 k-points) on 16 vCPUs (AMD EPYC).", "Together these used 60 vCPU-minutes."]}}